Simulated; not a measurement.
{"formula": "Zr5Nb2", "space_group": "I4/mmm", "property": "Bader charges", "method": {"name": "r²SCAN, with Bader's analysis of the density", "program": "our DFT code", "known_error": "In our tests on over 100 crystals, our DFT code's and VASP's mean charges of an element differed by 0.01 e in the median, and by about 0.3 e at most, in perchlorates, where our DFT code's match a calculation with all the electrons."}, "notes": ["Sites are numbered by element in the order of the structure's list, and are given only where an element's atoms differ by 0.05 e or more.", "A Bader charge is not an oxidation state: in a salt it's usually smaller, and in an alloy it also counts how the atoms share the space.", "Our own script averages the atoms' charges, and gives any maximum of the density on a bond between two like atoms of a non-metal or metalloid to those atoms.", "Electrons between the atoms, as in an electride, count as an atom's unless the density has a maximum there."], "values": {"mean_charges_e": {"Zr": 0.18, "Nb": -0.43}, "charges_of_unlike_sites_e": {"Zr1": 0.01, "Zr2": 0.46, "Zr3": -0.01}, "mean_basin_volumes_Å3": {"Zr": 22.2, "Nb": 20.6}, "electrons_outside_the_atoms_per_formula_unit": 0.03}, "structure": {"cell": {"a": 3.332, "c": 27.463}, "sites": [["Zr", "2a", 0, 0, 0], ["Zr", "4e", 0, 0, 0.1557], ["Zr", "4e", 0, 0, 0.4223], ["Nb", "4e", 0, 0, 0.2767]], "relaxed_in": "r²SCAN", "starting_structure": "a calculated one from the Alexandria database"}, "ground_state": {"method": "r²SCAN", "program": "our DFT code", "energy_above_hull_meV_per_atom": 69, "magnetic_order": "none"}, "notes_on_the_results": {"notes": ["The density has maxima away from the nuclei, whose 0.03 electrons per formula unit belong to no atom."]}, "run_times": {"this_property": ["Our DFT code, r²SCAN single point with Bader charges (7 atoms, 675 k-points): 24 s on 4 vCPUs (AMD EPYC)."]}}